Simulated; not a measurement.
{"formula": "K2LiAsO4", "space_group": "C2/m", "property": "electric field gradients and quadrupole couplings", "method": {"name": "r²SCAN", "program": "dft", "known_error": "In our tests on 74 crystals, 83 quadrupole couplings of various elements lay typically 10% from the measured ones, and within 25% four times in five, though small ones can be far off."}, "notes": ["The gradients are for atoms at rest. Vzz is the tensor's principal value of largest size. A coupling is the size of eQVzz/h, for the isotope's tabulated quadrupole moment Q (Stone, IAEA, INDC(NDS)-0833, 2021). A site's number counts its element's sites in the structure's order.", "The remaining notes are on the crystal's structure and ground state.", "The gap in r²SCAN is typically 20 to 30% too narrow, by our tests."], "values": {"sites": {"K1": {"Vzz_1e21_V_per_m2": -2.45, "asymmetry": 0.12, "isotope": "39K", "quadrupole_coupling_size_MHz": 3.57, "highest_NQR_line_MHz": 1.79}, "K2": {"Vzz_1e21_V_per_m2": -0.55, "asymmetry": 0.0, "isotope": "39K", "quadrupole_coupling_size_MHz": 0.808, "highest_NQR_line_MHz": 0.404}, "Li": {"Vzz_1e21_V_per_m2": 0.122, "asymmetry": 0.02, "isotope": "7Li", "quadrupole_coupling_size_MHz": 0.118, "highest_NQR_line_MHz": 0.059}, "As": {"Vzz_1e21_V_per_m2": -1.1, "asymmetry": 0.11, "Vzz_axis": "towards a neighbouring O", "isotope": "75As", "quadrupole_coupling_size_MHz": 8.27, "highest_NQR_line_MHz": 4.15}, "O1": {"Vzz_1e21_V_per_m2": 11.8, "asymmetry": 0.05, "isotope": "17O", "quadrupole_coupling_size_MHz": 7.32, "highest_NQR_line_MHz": 2.2}, "O2": {"Vzz_1e21_V_per_m2": 12.3, "asymmetry": 0.02, "isotope": "17O", "quadrupole_coupling_size_MHz": 7.6, "highest_NQR_line_MHz": 2.28}, "O3": {"Vzz_1e21_V_per_m2": 12.0, "asymmetry": 0.04, "isotope": "17O", "quadrupole_coupling_size_MHz": 7.4, "highest_NQR_line_MHz": 2.22}}}, "structure": {"cell": {"a": 8.319, "b": 7.664, "c": 7.507, "beta": 90.37}, "sites": [["K", "4g", 0, 0.2174, 0], ["K", "4i", 0.2934, 0, 0.3182], ["Li", "4h", 0, 0.1826, 0.5], ["As", "4i", 0.2883, 0, 0.7417], ["O", "4i", 0.103, 0, 0.6466], ["O", "4i", 0.2719, 0, 0.9666], ["O", "8j", 0.1104, 0.3199, 0.3245]], "relaxed_in": "r²SCAN", "starting_structure": "a guess, made by putting other elements into another crystal's structure, and relaxing or resizing it with learned potentials"}, "ground_state": {"method": "r²SCAN", "program": "dft", "energy_above_hull_meV_per_atom": 0, "magnetic_order": "none"}, "notes_on_the_results": {"notes": ["By Löwdin's projections, As's p orbital along the axis of Vzz holds 0.70 electrons, and the two across it 0.70 each on average. These counts move charge from anions to cations, so they compare only between sites with like neighbours, and to about 0.03 electron. In our tests an imbalance of under 0.2 electron followed the gradient poorly."]}, "run_times": {"this_property": ["r²SCAN single point with electric field gradients (16 atoms, 150 k-points): 24 s on 4 vCPUs (Intel Xeon).", "r²SCAN single point (16 atoms, 150 k-points): 34 s on 4 vCPUs (Intel Xeon).", "Together these used 3.9 vCPU-minutes."]}}